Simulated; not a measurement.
{"material": "amorphous Ge₁₃Se₅₃S₂₆Te₈", "nominal_atomic_percent": {"Ge": 13.0, "S": 26.0, "Se": 53.0, "Te": 8.0}, "how_its_cells_were_made": "A learned potential (a NEP) cooled 6 melts of about 100 atoms (starting temperature 1200 K) at 0.7 K/ps, under 0.3 GPa, and another, PET-MAD, annealed them. VASP, in r²SCAN+rVV10 without spin, then relaxed each glass's atoms and volume at 0 K. The melts were cooled under a load, which was chosen to bring six trial glasses near their measured densities. So fast a quench leaves more disorder than a real glass has, and the composition may really crystallise or unmix.", "cells": 6, "density": {"method": "The volume that VASP's r²SCAN+rVV10 gave after the learned potential's quench.", "known_error": "It was about 4% under the measured density in 32 chalcogenide glasses and films.", "g_per_cm3": 3.81}, "thermal_conductivity": {"method": "Calculated by the harmonic theory of Allen and Feldman, in r²SCAN+rVV10 without spin, by our plane-wave PAW DFT code. That relaxed each cell's atoms again at its volume, to 0.003 eV/Å, and found its force constants by perturbation theory, at 300 eV and Γ. They were interpolated to 4×4×4 wavevectors, with the long-ranged forces of the Born charges. A mode's diffusivity sums its couplings to the others by the heat flux, and we gave that sum's delta function a Gaussian's standard deviation of 0.41 to 0.43 meV, which is four spacings of the lower half of the modes. The modes have Bose–Einstein statistics, and the structure is frozen at every temperature. Anharmonicity, the long free paths of sound waves, any electrons' heat and a film's interfaces are left out.", "known_error": "It usually reads low, and it failed its check on changes. For about 35 chalcogenide glasses and films at room temperature, it gave a median of about 0.75 of the measured value, and 0.6 to 1.15 for eight in ten. Most bulk selenides read about 0.7, as did Ge₂Sb₂Te₅, the best-measured film, while one laboratory's films and two Te-rich glasses mostly read high. It followed the changes among bulk Ge–Ga–Se glasses, but among like tellurides it did worse than assuming none. Other temperatures are unchecked, and many such glasses soften or crystallise below 600 K.", "numerical_tests": "In tests on about ten chalcogenide cells, another k-point moved the value at 300 K by up to 4%, and the recommended 500 eV by about 1% at most. Leaving out the Born charges' forces lowered it by 2 to 6%. VASP's force constants, with our own sum, gave 7% more in one cell. Twice the atoms moved GeSe₂'s by −1 ± 3%.", "at_300_k_w_per_m_k": 0.118, "its_standard_error_over_the_cells": 0.004, "by_cell_at_300_k_w_per_m_k": {"1": 0.119, "2": 0.114, "3": 0.137, "4": 0.116, "5": 0.113, "6": 0.108}, "thermal_diffusivity_at_300_k_mm2_per_s": 0.093, "by_temperature_w_per_m_k": {"100 K": 0.109, "150 K": 0.114, "200 K": 0.116, "250 K": 0.117, "300 K": 0.118, "400 K": 0.118, "500 K": 0.119, "600 K": 0.119}}, "minimum_thermal_conductivity": {"method": "Cahill and Pohl's formula, for comparison, with the speeds of sound from Voigt's averages of VASP's r²SCAN+rVV10 elastic constants. For those a learned potential proposed how the ions follow a strain.", "known_error": "It reads high. For about 35 chalcogenides, the value at 300 K was a median 1.3 times the measured one, and 1.1 to 2.1 for eight in ten. Such cells' Young's moduli average about 14% under the measured ones, so the speeds are probably a little low.", "longitudinal_and_transverse_speeds_km_per_s": [2.04, 1.08], "at_300_k_w_per_m_k": 0.24, "at_high_temperature_w_per_m_k": 0.24}, "thermodynamics": {"method": "Our harmonic sums over the same r²SCAN+rVV10 modes of our DFT code, at constant volume.", "known_error": "They weren't checked against measurements. They leave out anharmonicity, expansion, the glass transition and the configurational entropy.", "heat_capacity_j_per_g_k": {"100 K": 0.232, "150 K": 0.281, "200 K": 0.307, "250 K": 0.323, "300 K": 0.332, "400 K": 0.342, "500 K": 0.348, "600 K": 0.35}, "vibrational_entropy_at_300_k_j_per_k_and_mole_of_atoms": 40.0, "zero_point_energy_mev_per_atom": 30.5}, "vibrations": {"method": "Our sums over the same harmonic r²SCAN+rVV10 modes and Allen–Feldman diffusivities of our DFT code, with the cells pooled. A participation ratio is 1 where all atoms share a mode's energy equally.", "known_error": "They weren't checked against measurements. In four cells of various glasses, VASP's wavenumbers agreed within about 5 cm⁻¹ (root mean square). So small a cell describes the lowest band poorly, and overstates a localised mode's participation ratio.", "columns": ["per cent of the modes", "their mean diffusivity in mm²/s", "per cent of the conductivity at 300 K", "their mean participation ratio at Γ", "per cent of the infrared intensity at Γ, by the Born charges of every cell"], "by_wavenumber_per_cm": {"0 to 50": [18.0, 0.26, 54.2, 0.42, 1.2], "50 to 100": [22.6, 0.126, 32.7, 0.39, 4.4], "100 to 150": [15.3, 0.049, 8.5, 0.25, 6.0], "150 to 200": [8.1, 0.017, 1.6, 0.11, 7.5], "200 to 250": [9.9, 0.008, 0.8, 0.07, 8.2], "250 to 300": [9.7, 0.011, 1.1, 0.07, 22.7], "300 to 350": [5.6, 0.007, 0.4, 0.04, 15.0], "350 to 400": [8.4, 0.01, 0.8, 0.05, 30.0], "400 to 450": [1.4, 0.002, 0.0, 0.02, 4.2], "450 to 500": [0.8, 0.0, 0.0, 0.02, 0.6], "500 to 550": [0.1, 0.0, 0.0, 0.02, 0.1]}}, "dielectric_response": {"method": "Perturbation theory in r²SCAN+rVV10 by our DFT code, on one shifted k-point, with the ions' part from the harmonic modes at Γ. One soft mode can dominate that part in a cell, so these are medians over every cell.", "known_error": "These weren't checked against measurements, and defect levels in a quenched cell's gap can inflate them. In 99 chalcogenide cells the electronic constant was a median 6% above that of a method in VASP, and the static one 9%. In cell 3, the program warned that the k-points may be too few for this response.", "electronic_dielectric_constant": 6.39, "static_dielectric_constant": 8.38, "mean_born_charges_e": {"Ge": 2.44, "S": -0.8, "Se": -0.32, "Te": 0.79}}, "run_times": ["r²SCAN+rVV10 relaxation, perturbation theory with a field and Allen–Feldman sums in our DFT code, 6 runs (100 atoms): 870 to 1,162 s each on 16 vCPUs (AMD EPYC)."]}